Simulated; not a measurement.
{"formula": "TlFeI3", "space_group": "Pnma", "property": "band gap and magnetic moments under pressure", "method": {"name": "r²SCAN+U+rVV10 (U = 2.5 eV on Fe), from cells of slightly less and more volume with the shape and atoms relaxed, at 0 K", "program": "dft", "known_error": "In our tests of r²SCAN on nine mostly stiff crystals without moments, the gap's dE/d ln V was on average 1.0 eV from the measured one and its dE/dP 7 meV per GPa, though a soft crystal's error per GPa can be many times that, and those tests say nothing of a magnet's slopes."}, "notes": ["The slopes leave out spin–orbit coupling, which can change them.", "The remaining notes are on the crystal's structure and ground state.", "In our tests on five chlorides and bromides, the gap in r²SCAN with a U was up to 1.5 eV too narrow.", "With spin–orbit coupling a gap in r²SCAN+U+rVV10 is usually too narrow, so it needn't be nearer the real one than the gap without.", "r²SCAN+U+rVV10 can choose the wrong magnetic order, or give one to a crystal that really has none."], "caution": "The crystal's structure or ground state is in some doubt; see the notes after the results.", "structure": {"cell": {"a": 9.966, "b": 4.266, "c": 15.858}, "sites": [["Tl", "4c", 0.0512, 0.25, 0.1715], ["Fe", "4c", 0.3392, 0.25, 0.947], ["I", "4c", 0.223, 0.25, 0.7895], ["I", "4c", 0.3286, 0.25, 0.507], ["I", "4c", 0.4767, 0.25, 0.104]], "relaxed_in": "r²SCAN+U+rVV10 (U = 2.5 eV on Fe)", "starting_structure": "a measured one from the Crystallography Open Database"}, "values": {"gap_slope_with_pressure_meV_per_GPa": -102, "gap_slope_with_log_volume_eV": 2.4, "least_direct_gap_slope_with_log_volume_eV": 2.34, "log_moment_slope_with_log_volume": 0.03, "hydrostatic_bulk_modulus_GPa": 23.6}, "ground_state": {"method": "r²SCAN+U+rVV10", "program": "dft", "energy_above_hull_meV_per_atom": 0, "band_gap_eV": 2.25, "band_gap_with_spin_orbit_eV": 1.97, "magnetic_order": "antiferromagnetic"}, "notes_on_the_results": {"notes": ["With 2% less and more volume (steps of 0.02 in ln V), and the shape and atoms relaxed, in the same magnetic order, the pressure changes by +0.50 and −0.44 GPa, which is a bulk modulus of 23.6 GPa. Each 1% of volume changes a by 0.46%, b by 0.25% and c by 0.29%.", "The r²SCAN+U+rVV10 gap changes by −49 meV when squeezed and by +47 meV when stretched, so dE/d ln V is 2.40 eV and dE/dP is −102.0 meV per GPa.", "The least direct gap changes by −48 meV when squeezed and by +46 meV when stretched, so its dE/d ln V is 2.34 eV and its dE/dP is −99.3 meV per GPa.", "The integral of the spin density's size, which is 0.80 μB per atom, changes by −0.05% when squeezed and by +0.05% when stretched, so d ln m/d ln V is 0.03.", "The remaining notes are on the crystal's structure and ground state.", "The ground state's band edges weren't searched for again with spin–orbit coupling, so its gap with that may be too wide."]}, "run_times": {"this_property": ["r²SCAN+U+rVV10 relaxation in a fixed cell, 8 runs (20 atoms, 60 k-points, spin-polarised): from 81 s (3 steps) to 4.8 min (4 steps) on 16 vCPUs, summing to 22 min.", "r²SCAN+U+rVV10 single point with band energies, 3 runs (20 atoms, 60 k-points, bands at 54 k-points, spin-polarised): 81 s to 1.9 min each on 16 vCPUs (Intel Xeon), summing to 4.8 min.", "Together these used 7.1 vCPU-hours."]}}